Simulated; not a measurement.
{"formula": "Ca5SeS4", "space_group": "C2/m", "property": "self-trapping of a carrier as a small polaron", "of": {"carrier": "hole"}, "method": {"name": "r²SCAN supercell at one k-point, searched from several distortions in PBEsol, with the carrier's self-interaction avoided by taking its energy from an orbital of the distorted, neutral cell and its forces from a run with a twentieth of it, and corrected for the cell's size", "program": "VASP 6.6.1, with our DFT code for the permittivities, and pydefect 0.10.1 for the correction", "known_error": "In 34 cases in oxides and halides, of which only three were free holes, it agreed with measurement on whether a carrier traps itself."}, "notes": ["A starting distortion around a single atom was calculated for S and Se, and for no other element.", "Only a few of the crystal's bonds and sites were distorted, so a trap elsewhere isn't ruled out.", "The remaining notes are on the crystal's structure and ground state.", "The gap in r²SCAN is typically 20 to 30% too narrow, by our tests."], "caution": "Some of these results are doubtful; see the notes after them.", "values": {"trapping_energy_eV": 0.0}, "structure": {"cell": {"a": 13.471, "b": 4.06, "c": 9.952, "beta": 119.5}, "sites": [["Ca", "2a", 0, 0, 0], ["Ca", "4i", 0.2022, 0, 0.805], ["Ca", "4i", 0.3968, 0, 0.6038], ["Se", "2c", 0, 0, 0.5], ["S", "4i", 0.2004, 0, 0.298], ["S", "4i", 0.4006, 0, 0.0993]], "relaxed_in": "r²SCAN", "starting_structure": "a calculated one from the Alexandria database"}, "ground_state": {"method": "r²SCAN", "program": "our DFT code", "energy_above_hull_meV_per_atom": 6, "magnetic_order": "none"}, "notes_on_the_results": {"notes": ["The supercell has 50 atoms, and its images lie 10.0 Å apart. In that cell, at one mean-value k-point, away from Γ, VASP relaxed five starting distortions with PBEsol, and then with r²SCAN the two lowest that stayed localised and the likeliest that didn't. In r²SCAN, at that k-point, the undistorted cell's highest filled orbital is 57% on Se, 35% on S and 8% on Ca, counting only what lies within spheres about the atoms.", "No self-trapped hole was found. Held on a pair of Se that were 4.06 Å apart, it costs 0.04 eV more than a free hole at the valence-band top, and is on the verge of spreading out. So the trapping energy is given as 0, though that cost is within this method's error. A large polaron, wider than the cell, isn't ruled out."]}, "run_times": {"this_property": ["Our DFT code, r²SCAN single point (10 atoms, 48 k-points): 5 s on 4 vCPUs (AMD EPYC).", "Our DFT code, r²SCAN DFPT Γ-point phonons, permittivity and Born charges with their ground state (10 atoms, 48 k-points, further k-points of its own for the field's response): 38 s on 16 vCPUs (AMD EPYC).", "pydefect, finite-size charge corrections, 8 runs: 2 to 3 s each on 4 vCPUs (Intel Xeon), summing to 21 s."]}}